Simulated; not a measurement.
{"formula": "CsBiBrF3", "space_group": "C2/m", "property": "spin–orbit splittings at the band edges", "method": {"name": "r²SCAN with spin–orbit coupling", "program": "dft", "known_error": "In our tests on 11 semiconductors with no atom heavier than tellurium, r²SCAN's split-off energies were typically 5% under the measured ones (in Carrier and Wei, arXiv:cond-mat/0403409), while its gaps are usually too narrow, and its spin splittings have had only one test against measurement (Sakano et al., arXiv:1205.3005)."}, "notes": ["The bands, and so the gap, were made self-consistent with spin–orbit coupling, with no atom moved.", "The crystal has an inversion, which with time reversal keeps every level twofold, so no band's spins are split.", "Coordinates of k are in the reciprocal axes of the conventional cell.", "The remaining notes are on the crystal's structure and ground state.", "Without spin–orbit coupling, the gap in r²SCAN of a compound of Pb, Bi or Po can be far wider than the real one, as it is in PbTe and Bi₂Te₃.", "With spin–orbit coupling a gap in r²SCAN is usually too narrow, so it needn't be nearer the real one than the gap without."], "values": {"r²SCAN_gap_without_the_coupling_eV": 4.27, "r²SCAN_gap_with_the_coupling_eV": 3.55, "valence_top_at": "near k = (0.04, 0.21, 0)", "conduction_bottom_at": "near k = (0.02, 0.35, −0.5)", "valence_spin_splitting_meV": 0, "valence_spin_splitting_coefficient_α_eV_Å": 0, "conduction_spin_splitting_meV": 0, "conduction_spin_splitting_coefficient_α_eV_Å": 0}, "structure": {"cell": {"a": 19.246, "b": 4.337, "c": 7.137, "beta": 99.66}, "sites": [["Cs", "4i", 0.0529, 0, 0.2589], ["Bi", "4i", 0.347, 0, 0.1874], ["Br", "4i", 0.2839, 0, 0.7681], ["F", "4i", 0.1183, 0, 0.8099], ["F", "4i", 0.4179, 0, 0.4486], ["F", "4i", 0.4374, 0, 0.0619]], "relaxed_in": "r²SCAN", "starting_structure": "a calculated one from the Alexandria database"}, "ground_state": {"method": "r²SCAN", "program": "dft", "energy_above_hull_meV_per_atom": 30, "magnetic_order": "none"}, "notes_on_the_results": {"notes": ["Without the coupling, neither edge is a threefold level that lies clear of the other bands, so no split-off energy is given.", "The remaining notes are on the crystal's structure and ground state.", "The crystal's relaxation began in space group P-1 with 12 atoms in the primitive cell, and ended within 0.03 Å of the higher symmetry of space group C2/m."]}, "run_times": {"this_property": ["r²SCAN+SOC single point with band energies (12 atoms, 36 k-points, with a search for the band edges over many further k-points): 16 s on 16 vCPUs (Intel Xeon)."]}}